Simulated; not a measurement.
{"formula": "PdAu2F6", "space_group": "P-1", "property": "Mössbauer parameters", "of": {"nucleus": "197Au"}, "method": {"name": "r²SCAN+rVV10", "program": "dft", "known_error": "Those of linear gold(I) were 11 to 38% too small, and those of square-planar gold(III) up to 1.9 mm/s off, most of all where the measured one is near zero."}, "notes": ["Spin–orbit coupling is left out, which can move the gradients at and beside Au. In our tests it moved some heavy elements' by next to nothing, and Bi's in Bi₂Se₃ by over half."], "caution": "The crystal's structure or ground state is in some doubt; see the notes after the results.", "values": {"sites": {"Au": {"isomer_shift_mm_per_s": null, "quadrupole_splitting_mm_per_s": -2.1, "Vzz_1e21_V_per_m2": -19.1, "asymmetry": 0.46, "Vzz_axis": "at 89° to its shortest bond (to F)"}}}, "structure": {"cell": {"a": 4.407, "b": 4.638, "c": 6.352, "alpha": 75.46, "beta": 91.36, "gamma": 90.79}, "sites": [["Pd", "1a", 0, 0, 0], ["Au", "2i", 0.4215, 0.5895, 0.6621], ["F", "2i", 0.0682, 0.3106, 0.7228], ["F", "2i", 0.2401, 0.139, 0.379], ["F", "2i", 0.3252, 0.7474, 0.9416]], "relaxed_in": "r²SCAN+rVV10", "starting_structure": "a calculated one from the Alexandria database"}, "ground_state": {"method": "r²SCAN+rVV10", "program": "dft", "energy_above_hull_meV_per_atom": null, "magnetic_order": "none"}, "notes_on_the_results": {"notes": ["The parameters are for atoms at rest. Velocities are for the γ ray of 77.3 keV. The splitting has the sign of eQVzz, for the ground level's tabulated quadrupole moment Q of +547 mb (Stone, IAEA, INDC(NDS)-0833, 2021).", "At Au the isomer shift comes out as −0.73 mm/s.", "By Löwdin's projections in the DFT code, Au's d orbitals hold 9.13 electrons, and dxy + dx²−y² − (dxz + dyz)/2 − dz² is −0.66, with z along the axis of Vzz. These counts move charge from anions to cations, so they compare only between sites with like neighbours, and to about 0.03 electron. A positive imbalance makes Vzz more positive, but uneven p orbitals, which aren't counted, often outweigh it.", "The isomer shift is against a source in Pt, from the density at the nucleus by a straight line that is fitted to the measured shifts of 12 sites. It misses those by nearly a fifth of their range, so the shift isn't given as a value.", "The remaining notes are on the crystal's structure and ground state.", "In r²SCAN+rVV10, a gap as narrow as this crystal's is often half the real one, or less.", "We don't give the energy above the hull, which is in doubt."]}, "run_times": {"this_property": ["r²SCAN+rVV10 single point with electric field gradients (9 atoms, 288 k-points): 21 s on 4 vCPUs (Intel Xeon).", "r²SCAN+rVV10 single point (9 atoms, 288 k-points): 10 s on 16 vCPUs (AMD EPYC).", "Together these used 4.1 vCPU-minutes."]}}